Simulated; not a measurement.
{"material": "amorphous Hf₇₆Si₂₄ oxide", "nominal_atomic_percent": {"Hf": 25.33, "O": 66.67, "Si": 8.0}, "how_its_cells_were_made": "The learned potential PET-MAD-S 1.6 cooled 6 melts of about 100 atoms (starting temperature 4300 to 4500 K) at 95 to 99 K/ps, with its pressure corrected to DFT's, to 45% of their starting temperature, and then to 300 K in a few ps. VASP, in r²SCAN+rVV10 without spin, then relaxed each glass's atoms and volume at 0 K. Springs kept the hot anions from pairing. So fast a quench leaves more disorder than a real glass has, and the composition may really crystallise or unmix.", "cell": "Number 4 of 6. One cell's values scatter about the glass's.", "atoms_in_the_cell": {"Hf": 26, "O": 68, "Si": 8}, "structure": {"method": "A learned potential's quench, last relaxed in r²SCAN+rVV10 by our DFT code.", "cubic_cell_side_angstrom": 10.853, "positions_angstrom": {"Hf": [[8.61, 0.13, 6.97], [3.73, 9.0, 10.25], [1.05, 9.57, 7.64], [10.47, 2.62, 8.16], [5.35, 5.82, 8.74], [3.43, 1.47, 1.41], [8.48, 5.42, 6.23], [4.57, 8.48, 6.69], [5.87, 10.23, 1.53], [10.67, 7.47, 4.46], [8.91, 9.57, 2.07], [2.83, 10.39, 4.11], [10.52, 5.94, 9.35], [2.23, 6.38, 7.61], [7.11, 2.9, 7.77], [1.15, 10.42, 0.38], [6.09, 0.36, 4.83], [4.18, 7.28, 2.82], [8.28, 8.04, 7.97], [5.34, 5.5, 5.25], [8.21, 1.98, 2.17], [0.81, 4.54, 5.43], [7.29, 8.08, 4.7], [2.01, 1.6, 6.44], [2.49, 4.48, 2.45], [5.93, 2.84, 10.55]], "O": [[3.65, 2.87, 3.03], [5.25, 7.52, 4.6], [6.82, 1.27, 6.51], [7.81, 0.3, 1.22], [7.41, 9.91, 8.44], [1.23, 1.06, 4.43], [3.8, 2.87, 10.59], [9.71, 0.43, 3.0], [9.86, 2.91, 1.51], [4.24, 6.19, 6.82], [4.61, 9.84, 5.28], [6.76, 9.63, 3.28], [9.7, 0.76, 5.51], [2.86, 8.53, 3.62], [2.61, 8.28, 7.03], [10.72, 3.76, 9.95], [7.23, 5.94, 4.73], [7.44, 9.86, 5.66], [0.58, 7.26, 2.68], [7.96, 5.96, 0.7], [1.69, 3.09, 1.12], [7.51, 8.58, 0.92], [2.72, 3.51, 5.5], [2.59, 2.49, 8.19], [6.1, 1.31, 9.11], [7.13, 1.63, 3.72], [4.09, 7.41, 9.04], [8.93, 8.06, 3.45], [8.81, 1.56, 8.33], [1.34, 6.5, 5.68], [0.21, 9.51, 4.53], [0.51, 6.2, 0.28], [4.74, 9.94, 8.11], [6.79, 7.17, 9.49], [0.67, 4.94, 7.74], [5.49, 1.39, 1.04], [2.75, 6.29, 1.58], [5.09, 3.58, 8.56], [0.56, 0.81, 7.77], [5.83, 6.06, 2.28], [8.9, 3.61, 6.99], [9.2, 7.66, 9.91], [10.41, 9.41, 0.92], [4.61, 8.56, 1.28], [3.96, 1.36, 5.2], [6.56, 4.91, 7.09], [7.54, 3.47, 9.59], [3.74, 5.45, 3.84], [0.34, 1.33, 10.62], [1.88, 9.78, 9.36], [0.97, 4.37, 3.48], [2.21, 10.48, 6.21], [1.92, 0.23, 2.15], [5.6, 5.01, 10.72], [8.93, 6.08, 8.08], [5.38, 3.53, 5.0], [0.38, 2.81, 6.3], [3.17, 5.03, 9.01], [9.82, 9.4, 7.58], [9.96, 5.44, 4.88], [0.78, 7.41, 8.56], [2.03, 8.46, 0.6], [6.5, 7.69, 6.91], [3.31, 0.04, 0.08], [4.43, 0.16, 2.89], [8.94, 7.54, 5.98], [6.95, 3.61, 1.48], [5.66, 9.88, 10.37]], "Si": [[6.6, 5.21, 1.18], [6.01, 10.56, 8.94], [3.51, 3.44, 9.07], [7.84, 7.37, 10.75], [1.34, 7.15, 1.26], [3.97, 2.89, 4.64], [10.66, 0.26, 4.34], [0.2, 2.81, 0.44]]}}, "density": {"method": "The volume that VASP's r²SCAN+rVV10 gave after the learned potential's quench.", "known_error": "It was 4% from the measured density (root mean square) in 45 oxide glasses and dense films.", "g_per_cm3": 7.73}, "thermal_conductivity": {"method": "Calculated by the harmonic theory of Allen and Feldman, in r²SCAN+rVV10 without spin, by our plane-wave PAW DFT code. That relaxed the cell's atoms again at its volume, to 0.003 eV/Å, and found its force constants by perturbation theory, at 500 eV and Γ. They were interpolated to 4×4×4 wavevectors, with the long-ranged forces of the Born charges. A mode's diffusivity sums its couplings to the others by the heat flux, and we gave that sum's delta function a Gaussian's standard deviation of 1.2 meV, which is four spacings of the lower half of the modes. The modes have Bose–Einstein statistics, and the structure is frozen at every temperature. Anharmonicity, the long free paths of sound waves, any electrons' heat and a film's interfaces are left out.", "known_error": "It usually reads low, and it failed its check on films. For about 55 bulk oxide glasses at room temperature, it gave a median 0.8 of the measured value, and 0.65 to 1.1 for eight in ten. About a quarter of those were measured as diffusivities, which we multiplied by our own heat capacities. For 19 oxide and nitride films the median was 0.8 too, but that range was 0.5 to 1.6, and it predicted the changes between one laboratory's films no better than assuming none. In–Zn and In–Ga–Zn oxides read 0.45 to 0.75, and no oxide of Hf or Zr could be checked. Other temperatures are nearly unchecked, and the cold values can be much lower still, as Si₃N₄'s was at 100 K.", "at_300_k_w_per_m_k": 0.708, "along_x_y_and_z_at_300_k_w_per_m_k": [0.689, 0.76, 0.676], "by_temperature_w_per_m_k": {"100 K": 0.352, "150 K": 0.482, "200 K": 0.581, "250 K": 0.654, "300 K": 0.708, "400 K": 0.779, "500 K": 0.82, "600 K": 0.845}}, "dielectric_response": {"method": "Perturbation theory in r²SCAN+rVV10 by our DFT code, on a shifted 2×2×2 mesh, with the ions' part from the harmonic modes at Γ. One soft mode can dominate that part in a cell.", "known_error": "These weren't themselves checked against measurements. In 356 oxide cells both constants were a median 2% above those of a method in VASP, whose static constant erred by about 25% against measured oxides. That one was 1.6 to 1.8 times too high for five of nine films with much La or Zr, and only 0.4 to 0.6 of the four highest measured constants, those of Nb₂O₅, SrTa₂O₆, LaLuO₃ and a bismuth borate.", "electronic_dielectric_constant": 3.82, "static_dielectric_constant": 14.7, "mean_born_charges_e": {"Hf": 4.84, "O": -2.27, "Si": 3.61}}, "run_times": ["r²SCAN+rVV10 relaxation, perturbation theory with a field and Allen–Feldman sums in our DFT code (102 atoms): 855 s on 16 vCPUs (AMD EPYC)."]}